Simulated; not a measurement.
{"material": "YPb₂ on β-Ga₂O₃(001)", "family": "contacts to zinc oxide and gallium oxide", "design": {"semiconductor": "beta-Ga2O3", "face": "(001)", "contact": "YPb2"}, "name": "YPb₂ on β-Ga₂O₃(001)", "semiconductor": "beta-Ga2O3", "semiconductor_face": "(001)", "contact": "YPb2", "contact_structure": "relaxed from COD 1523371", "contact_space_group": "Cmcm", "spin": "none, so any magnetic order is left out", "terminating_element": null, "segregated_element": null, "method": "Periodic cells of alternating semiconductor and contact, each with two interfaces and its own orientation of the contact, which takes the strain. The learned potential PET-MAD chose each cell's endings and arrangement. The DFT code then relaxed all but the semiconductor's middle in r²SCAN (PAW, 480 eV). A barrier joins r²SCAN's Fermi level to the bulk's HSE06 band edges through the electrostatic potential in that middle. It and the interface energy are means of the cell's two interfaces. The interface energy is against the bulk semiconductor and the strained contact, whose strain energy is the learned potential's, at the chemical potentials given, which are in the middle of any range that is left free, and against the pure element for any added atoms. That with no reservoir has each cell at the potentials that favour it least, of those that the two crystals allow. A relaxation has settled once its forces are under 0.12 eV/Å and the next step promises under 0.03 eV, or once they are under 0.35 eV/Å and two steps have gained under 0.03 eV.", "check_against_measurements": {"summary": "This method failed its comparison with measurements on such contacts. Against published electron barriers of 28 contacts on ZnO and β-Ga₂O₃, it was 0.57 eV off (root mean square), and 0.28 eV too low on average. The difference between two contacts was 0.75 eV off, which is worse than the 0.25 eV of predicting none, as it makes barriers vary with the metal far more than measured ones do. Compounds and interface energies are unchecked. That comparison came before the search was made to favour stoichiometric faces, and a rerun of most of its cases was still worse than predicting none. The calculated gaps of ZnO and β-Ga₂O₃ are only 2.50 and 4.19 eV, against a measured 3.35 (as quoted in Allen's thesis, University of Canterbury, 2008) and 4.88 (as quoted by Mock et al., Physical Review B 96, 245205, 2017), so hole barriers are probably too low. So these values are this method's, and aren't known to be a real contact's.", "properties": {}}, "notes": ["every interface is clean and at 0 K; the search lets the outer 3 to 4 Å of each crystal mix, which for a reactive metal can take up most or all of the contact, as that may be only 11 Å thick", "the search is short and can miss the lowest arrangement, and the barriers have no image lowering or band bending", "the k-mesh is shifted to leave out the zone's centre, so states at a band's very edge aren't sampled; a negative barrier means that the Fermi level lies in the band, and its size is rough", "in choosing the cells, any more or less O than a stoichiometric face has was priced at whichever end of the semiconductor's range of chemical potentials favours it least"], "caution": "Some of these results are doubtful; see the notes after them.", "electron_barrier_eV": -0.19, "hole_barrier_eV": 4.38, "hse06_band_gap_eV": 4.19, "interface_energy_J_per_m2": -2.61, "interface_energy_with_no_reservoir_J_per_m2": -0.53, "values_are": "means over the cells", "cells_without_a_result": 0, "barrier_standard_error_eV": 0.27, "barrier_standard_error_is": "from the 0.27 eV by which such a contact's cells usually scatter", "chemical_potentials_against_the_elements_eV": {"Ga": -2.61, "O": -1.74, "Y": -0.78, "Pb": -0.39}, "cells": [{"contact_face": "(010)", "contact_strains_percent": [-3.7, -4.8], "area_angstrom2": 74.5, "formula": "Ga64O104Pb24Y19", "electron_barrier_eV": -0.19, "hole_barrier_eV": 4.38, "interface_energy_J_per_m2": -2.61, "rough_electron_barriers_at_the_semiconductors_upper_and_lower_faces_from_the_field_in_its_middle_eV": [-0.39, 0.01], "k_mesh": [4, 2, 1], "largest_force_eV_per_angstrom": 0.102, "relaxation_settled": true, "thickest_mixed_layer_angstrom": 0.0, "contact_atoms": 43, "contact_atoms_over_3.6_angstrom_from_the_semiconductors": 30, "structure_from_the_learned_potential": {"lattice_angstrom": [[-6.077, 0.0, 0.0], [0.0, -12.256, 0.0], [-0.188, -3.258, 39.561]], "species": ["Pb", "Pb", "Pb", "Pb", "Pb", "Pb", "Pb", "Pb", "Y", "Y", "Y", "Y", "Y", "O", "O", "O", "O", "O", "O", "O", "O", "O", "Ga", "Ga", "Ga", "Ga", "O", "O", "O", "Ga", "Ga", "Ga", "Ga", "O", "O", "O", "O", "O", "O", "O", "O", "Ga", "Ga", "Ga", "Ga", "O", "O", "O", "O", "Ga", "Ga", "Ga", "Ga", "O", "O", "O", "O", "O", "O", "O", "O", "Ga", "Ga", "Ga", "Ga", "O", "O", "O", "O", "Ga", "Ga", "Ga", "Ga", "O", "O", "O", "O", "O", "O", "O", "O", "Ga", "Ga", "Ga", "Ga", "O", "O", "O", "O", "Ga", "Ga", "Ga", "Ga", "O", "O", "O", "O", "O", "O", "O", "O", "Ga", "Ga", "Ga", "Ga", "O", "O", "O", "O", "Ga", "Ga", "Ga", "Ga", "O", "O", "O", "O", "O", "O", "O", "O", "Ga", "Ga", "Ga", "Ga", "O", "O", "O", "O", "Ga", "Ga", "Ga", "Ga", "O", "O", "O", "O", "O", "O", "O", "O", "Ga", "Ga", "Ga", "Ga", "O", "O", "O", "O", "Ga", "Ga", "Ga", "Ga", "O", "O", "O", "O", "O", "O", "O", "O", "Ga", "Ga", "Ga", "Ga", "O", "O", "O", "O", "Ga", "Ga", "Ga", "Ga", "O", "O", "O", "O", "O", "O", "O", "O", "Y", "Y", "Y", "Y", "Y", "Y", "Pb", "Pb", "Pb", "Pb", "Pb", "Pb", "Pb", "Pb", "Y", "Y", "Y", "Y", "Pb", "Pb", "Pb", "Pb", "Pb", "Pb", "Pb", "Pb", "Y", "Y", "Y", "Y"], "cartesian_positions_angstrom": [[-0.797, -8.525, -15.526], [-3.397, -2.2, -15.429], [-3.848, -8.388, -15.438], [-0.354, -2.535, -15.358], [-3.641, -5.287, -15.246], [-0.405, -11.675, -15.21], [-0.6, -5.549, -14.908], [-3.402, -11.354, -14.906], [-5.738, -9.565, -12.756], [-4.757, -0.956, -12.662], [-1.714, -1.272, -12.592], [-2.683, -7.173, -12.6], [-4.911, -4.442, -12.164], [-3.346, -2.548, -11.863], [-1.279, -8.528, -11.834], [-0.055, -2.535, -11.799], [-4.267, -8.406, -11.791], [-3.186, -5.818, -10.928], [-6.081, -5.782, -10.818], [-1.46, -0.064, -10.801], [-4.516, -12.201, -10.793], [-5.936, -10.003, -10.14], [-1.401, -8.988, -10.056], [-4.39, -8.966, -10.043], [-3.141, -2.801, -10.023], [-0.134, -2.806, -9.943], [-4.662, -3.814, -9.883], [-2.906, -10.001, -9.875], [-1.639, -3.784, -9.799], [-1.554, -5.684, -9.658], [-2.988, -11.886, -9.602], [-6.034, -11.884, -9.58], [-4.62, -5.755, -9.482], [-1.533, -7.536, -8.942], [-4.562, -7.594, -8.855], [-3.048, -1.436, -8.821], [-6.063, -1.437, -8.785], [-3.058, -5.534, -8.179], [-1.487, -11.647, -8.178], [-4.552, -11.632, -8.17], [-0.014, -5.529, -8.125], [-3.048, -7.391, -7.399], [-0.021, -7.388, -7.394], [-4.542, -1.242, -7.376], [-1.504, -1.245, -7.367], [-0.025, -9.325, -7.283], [-4.541, -3.188, -7.184], [-3.05, -9.314, -7.202], [-1.502, -3.178, -7.143], [-1.535, -10.318, -6.83], [-3.022, -4.189, -6.82], [-4.576, -10.304, -6.83], [-6.06, -4.18, -6.794], [-4.571, -7.062, -6.283], [-3.026, -0.883, -6.266], [-1.534, -7.06, -6.288], [0.016, -0.889, -6.26], [-4.565, -10.75, -5.071], [-3.037, -4.655, -5.064], [-1.519, -10.758, -5.07], [0.004, -4.658, -5.049], [-4.557, -7.505, -4.484], [-3.038, -1.377, -4.484], [-1.519, -7.505, -4.484], [0.0, -1.377, -4.484], [-4.557, -2.371, -4.196], [-3.038, -8.498, -4.196], [-1.519, -2.371, -4.196], [0.0, -8.498, -4.196], [-4.557, -4.28, -3.866], [-3.038, -10.408, -3.866], [-1.519, -4.28, -3.866], [0.0, -10.408, -3.866], [-4.557, -6.171, -3.178], [-3.038, -0.043, -3.178], [-1.519, -6.171, -3.178], [0.0, -0.043, -3.178], [-4.557, -10.242, -2.462], [-3.038, -4.115, -2.462], [-1.519, -10.242, -2.462], [0.0, -4.115, -2.462], [-4.557, -12.133, -1.775], [-3.038, -6.005, -1.775], [-1.519, -12.133, -1.775], [0.0, -6.005, -1.775], [-4.557, -1.787, -1.445], [-3.038, -7.915, -1.445], [-1.519, -1.787, -1.445], [0.0, -7.915, -1.445], [-4.557, -8.908, -1.156], [-3.038, -2.78, -1.156], [-1.519, -8.908, -1.156], [0.0, -2.78, -1.156], [-4.557, -5.652, -0.616], [-3.038, -11.78, -0.616], [-1.519, -5.652, -0.616], [0.0, -11.78, -0.616], [-4.557, -9.376, 0.616], [-3.038, -3.248, 0.616], [-1.519, -9.376, 0.616], [0.0, -3.248, 0.616], [-4.557, -6.119, 1.156], [-3.038, -12.247, 1.156], [-1.519, -6.119, 1.156], [0.0, -12.247, 1.156], [-4.557, -0.985, 1.445], [-3.038, -7.113, 1.445], [-1.519, -0.985, 1.445], [0.0, -7.113, 1.445], [-4.557, -2.894, 1.775], [-3.038, -9.022, 1.775], [-1.519, -2.894, 1.775], [0.0, -9.022, 1.775], [-4.557, -4.785, 2.462], [-3.038, -10.913, 2.462], [-1.519, -4.785, 2.462], [0.0, -10.913, 2.462], [-4.557, -8.857, 3.178], [-3.038, -2.729, 3.178], [-1.519, -8.857, 3.178], [0.0, -2.729, 3.178], [-4.557, -10.747, 3.866], [-3.038, -4.619, 3.866], [-1.519, -10.747, 3.866], [0.0, -4.619, 3.866], [-4.557, -0.401, 4.196], [-3.038, -6.529, 4.196], [-1.519, -0.401, 4.196], [0.0, -6.529, 4.196], [-4.557, -7.522, 4.484], [-3.038, -1.394, 4.484], [-1.519, -7.522, 4.484], [0.0, -1.394, 4.484], [-4.55, -4.267, 5.084], [-3.043, -10.387, 5.068], [-1.514, -4.255, 5.066], [-0.008, -10.398, 5.085], [-4.534, -7.972, 6.286], [-3.079, -1.846, 6.285], [-1.477, -7.97, 6.285], [-0.024, -1.848, 6.285], [-1.486, -4.724, 6.809], [-3.069, -10.852, 6.81], [-4.524, -4.728, 6.834], [-0.032, -10.856, 6.836], [-2.996, -5.716, 7.231], [-6.048, -5.704, 7.239], [-4.585, -11.838, 7.239], [-1.56, -11.846, 7.242], [-2.998, -7.642, 7.368], [-1.559, -1.52, 7.37], [-4.588, -1.513, 7.402], [-6.046, -7.632, 7.405], [-2.985, -9.486, 8.123], [-1.566, -3.364, 8.13], [-6.026, -9.505, 8.188], [-4.603, -3.382, 8.19], [-6.08, -1.315, 8.868], [-4.55, -7.433, 8.868], [-3.087, -1.377, 8.912], [-1.465, -7.499, 8.915], [-4.419, -9.256, 9.474], [-0.129, -3.14, 9.483], [-3.156, -3.224, 9.623], [-1.388, -9.341, 9.626], [-4.275, -11.174, 9.914], [-3.299, -5.111, 9.937], [-0.266, -5.057, 9.933], [-1.238, -11.231, 9.952], [-2.737, 0.016, 10.015], [-1.805, -6.122, 10.043], [-5.784, 0.023, 10.069], [-4.827, -6.108, 10.096], [-2.896, -9.085, 10.813], [-1.658, -2.964, 10.825], [-5.813, -9.102, 10.918], [-4.813, -2.996, 10.926], [-5.438, -0.229, 11.881], [-2.77, -0.147, 11.899], [-5.15, -6.341, 11.914], [-1.777, -6.267, 11.929], [-4.033, -10.452, 12.177], [-0.501, -4.325, 12.193], [-3.986, -1.873, 12.664], [-0.535, -7.983, 12.674], [-1.008, -12.087, 13.194], [-3.528, -5.952, 13.292], [-2.415, -9.763, 14.941], [-2.157, -3.604, 15.024], [-5.42, -10.308, 15.317], [-5.238, -4.154, 15.302], [-5.476, -1.139, 15.575], [-5.09, -7.317, 15.594], [-2.496, -0.656, 15.744], [-1.965, -6.866, 15.744], [-0.8, -2.599, 18.032], [-3.984, -11.698, 18.219], [-0.706, -8.714, 18.041], [-3.808, -5.548, 18.054], [-3.841, -2.535, 18.836], [-0.932, -11.773, 18.806], [-3.748, -8.628, 18.77], [-0.766, -5.626, 18.776], [-5.429, -0.994, 21.018], [-2.372, -10.219, 21.026], [-5.266, -7.103, 20.968], [-2.272, -4.103, 21.002], [-2.398, -1.065, 21.638], [-5.414, -10.136, 21.618], [-2.217, -7.169, 21.674], [-5.304, -4.046, 21.665]]}, "structure_relaxed_in_r2scan": {"lattice_angstrom": [[-6.077, 0.0, 0.0], [0.0, -12.256, 0.0], [-0.187, -3.321, 39.56]], "species": ["Pb", "Pb", "Pb", "Pb", "Pb", "Pb", "Pb", "Pb", "Y", "Y", "Y", "Y", "Y", "O", "O", "O", "O", "O", "O", "O", "O", "O", "Ga", "Ga", "Ga", "Ga", "O", "O", "O", "Ga", "Ga", "Ga", "Ga", "O", "O", "O", "O", "O", "O", "O", "O", "Ga", "Ga", "Ga", "Ga", "O", "O", "O", "O", "Ga", "Ga", "Ga", "Ga", "O", "O", "O", "O", "O", "O", "O", "O", "Ga", "Ga", "Ga", "Ga", "O", "O", "O", "O", "Ga", "Ga", "Ga", "Ga", "O", "O", "O", "O", "O", "O", "O", "O", "Ga", "Ga", "Ga", "Ga", "O", "O", "O", "O", "Ga", "Ga", "Ga", "Ga", "O", "O", "O", "O", "O", "O", "O", "O", "Ga", "Ga", "Ga", "Ga", "O", "O", "O", "O", "Ga", "Ga", "Ga", "Ga", "O", "O", "O", "O", "O", "O", "O", "O", "Ga", "Ga", "Ga", "Ga", "O", "O", "O", "O", "Ga", "Ga", "Ga", "Ga", "O", "O", "O", "O", "O", "O", "O", "O", "Ga", "Ga", "Ga", "Ga", "O", "O", "O", "O", "Ga", "Ga", "Ga", "Ga", "O", "O", "O", "O", "O", "O", "O", "O", "Ga", "Ga", "Ga", "Ga", "O", "O", "O", "O", "Ga", "Ga", "Ga", "Ga", "O", "O", "O", "O", "O", "O", "O", "O", "Y", "Y", "Y", "Y", "Y", "Y", "Pb", "Pb", "Pb", "Pb", "Pb", "Pb", "Pb", "Pb", "Y", "Y", "Y", "Y", "Pb", "Pb", "Pb", "Pb", "Pb", "Pb", "Pb", "Pb", "Y", "Y", "Y", "Y"], "cartesian_positions_angstrom": [[-0.885, -8.457, -15.521], [-3.296, -2.171, -15.371], [-3.928, -8.319, -15.432], [-0.242, -2.524, -15.299], [-3.64, -5.251, -15.193], [-0.438, -11.628, -15.151], [-0.596, -5.528, -14.866], [-3.416, -11.29, -14.941], [-5.719, -9.475, -12.86], [-4.756, -0.894, -12.757], [-1.711, -1.284, -12.648], [-2.672, -7.178, -12.654], [-4.956, -4.394, -12.246], [-3.35, -2.502, -11.833], [-1.263, -8.507, -11.82], [-0.058, -2.485, -11.764], [-4.258, -8.382, -11.766], [-3.138, -5.859, -10.863], [-6.058, -5.771, -10.799], [-1.495, -0.105, -10.736], [-4.54, -12.224, -10.764], [-5.956, -10.003, -10.048], [-1.422, -8.992, -10.08], [-4.415, -8.97, -10.055], [-3.129, -2.796, -10.031], [-0.113, -2.802, -9.945], [-4.645, -3.812, -9.86], [-2.925, -9.998, -9.829], [-1.625, -3.778, -9.751], [-1.549, -5.692, -9.696], [-3.008, -11.894, -9.622], [-6.052, -11.892, -9.6], [-4.599, -5.753, -9.513], [-1.519, -7.549, -8.908], [-4.558, -7.597, -8.83], [-3.054, -1.453, -8.777], [-6.068, -1.449, -8.747], [-3.061, -5.536, -8.142], [-1.492, -11.656, -8.136], [-4.558, -11.645, -8.133], [0.003, -5.534, -8.104], [-3.043, -7.386, -7.416], [-0.015, -7.383, -7.414], [-4.547, -1.239, -7.385], [-1.512, -1.244, -7.381], [-0.019, -9.314, -7.188], [-4.545, -3.183, -7.108], [-3.046, -9.304, -7.124], [-1.505, -3.175, -7.069], [-1.532, -10.321, -6.832], [-3.025, -4.194, -6.824], [-4.571, -10.308, -6.833], [-6.063, -4.191, -6.803], [-4.566, -7.06, -6.262], [-3.03, -0.886, -6.242], [-1.529, -7.057, -6.269], [0.01, -0.891, -6.238], [-4.562, -10.739, -5.043], [-3.037, -4.64, -5.037], [-1.519, -10.745, -5.042], [0.003, -4.642, -5.025], [-4.557, -7.505, -4.484], [-3.038, -1.377, -4.484], [-1.519, -7.505, -4.484], [0.0, -1.377, -4.484], [-4.557, -2.371, -4.196], [-3.038, -8.498, -4.196], [-1.519, -2.371, -4.196], [0.0, -8.498, -4.196], [-4.557, -4.28, -3.866], [-3.038, -10.408, -3.866], [-1.519, -4.28, -3.866], [0.0, -10.408, -3.866], [-4.557, -6.171, -3.178], [-3.038, -0.043, -3.178], [-1.519, -6.171, -3.178], [0.0, -0.043, -3.178], [-4.557, -10.242, -2.462], [-3.038, -4.115, -2.462], [-1.519, -10.242, -2.462], [0.0, -4.115, -2.462], [-4.557, -12.133, -1.775], [-3.038, -6.005, -1.775], [-1.519, -12.133, -1.775], [0.0, -6.005, -1.775], [-4.557, -1.787, -1.445], [-3.038, -7.915, -1.445], [-1.519, -1.787, -1.445], [0.0, -7.915, -1.445], [-4.557, -8.908, -1.156], [-3.038, -2.78, -1.156], [-1.519, -8.908, -1.156], [0.0, -2.78, -1.156], [-4.557, -5.652, -0.616], [-3.038, -11.78, -0.616], [-1.519, -5.652, -0.616], [0.0, -11.78, -0.616], [-4.557, -9.376, 0.616], [-3.038, -3.248, 0.616], [-1.519, -9.376, 0.616], [0.0, -3.248, 0.616], [-4.557, -6.119, 1.156], [-3.038, -12.247, 1.156], [-1.519, -6.119, 1.156], [0.0, -12.247, 1.156], [-4.557, -0.985, 1.445], [-3.038, -7.113, 1.445], [-1.519, -0.985, 1.445], [0.0, -7.113, 1.445], [-4.557, -2.894, 1.775], [-3.038, -9.022, 1.775], [-1.519, -2.894, 1.775], [0.0, -9.022, 1.775], [-4.557, -4.785, 2.462], [-3.038, -10.913, 2.462], [-1.519, -4.785, 2.462], [0.0, -10.913, 2.462], [-4.557, -8.857, 3.178], [-3.038, -2.729, 3.178], [-1.519, -8.857, 3.178], [0.0, -2.729, 3.178], [-4.557, -10.747, 3.866], [-3.038, -4.619, 3.866], [-1.519, -10.747, 3.866], [0.0, -4.619, 3.866], [-4.557, -0.401, 4.196], [-3.038, -6.529, 4.196], [-1.519, -0.401, 4.196], [0.0, -6.529, 4.196], [-4.557, -7.522, 4.484], [-3.038, -1.394, 4.484], [-1.519, -7.522, 4.484], [0.0, -1.394, 4.484], [-4.552, -4.279, 5.053], [-3.042, -10.398, 5.036], [-1.515, -4.269, 5.036], [-0.006, -10.408, 5.054], [-4.539, -7.977, 6.268], [-3.07, -1.851, 6.269], [-1.485, -7.98, 6.269], [-0.018, -1.848, 6.267], [-1.49, -4.714, 6.81], [-3.066, -10.841, 6.812], [-4.527, -4.721, 6.838], [-0.029, -10.847, 6.839], [-3.001, -5.723, 7.164], [-6.053, -5.716, 7.17], [-4.58, -11.844, 7.172], [-1.554, -11.849, 7.174], [-3.004, -7.65, 7.383], [-1.552, -1.522, 7.384], [-4.58, -1.515, 7.406], [-6.052, -7.641, 7.409], [-3.014, -9.488, 8.108], [-1.54, -3.362, 8.107], [-6.038, -9.503, 8.177], [-4.595, -3.375, 8.172], [-6.066, -1.309, 8.849], [-4.564, -7.434, 8.85], [-3.06, -1.371, 8.894], [-1.493, -7.497, 8.896], [-4.441, -9.263, 9.486], [-0.11, -3.14, 9.485], [-3.16, -3.204, 9.675], [-1.389, -9.329, 9.681], [-4.33, -11.182, 9.899], [-3.263, -5.105, 9.896], [-0.217, -5.059, 9.901], [-1.287, -11.233, 9.922], [-2.796, 0.019, 10.04], [-1.756, -6.106, 10.042], [-5.838, 0.021, 10.09], [-4.782, -6.109, 10.102], [-2.948, -9.09, 10.793], [-1.604, -2.969, 10.792], [-5.876, -9.1, 10.912], [-4.75, -2.982, 10.906], [-5.491, -0.242, 11.883], [-2.814, -0.152, 11.904], [-5.119, -6.354, 11.898], [-1.757, -6.256, 11.908], [-4.063, -10.448, 12.209], [-0.484, -4.328, 12.209], [-4.047, -1.839, 12.755], [-0.514, -7.938, 12.753], [-1.047, -12.057, 13.232], [-3.513, -5.863, 13.29], [-2.426, -9.889, 14.999], [-2.135, -3.702, 15.037], [-5.396, -10.201, 15.195], [-5.242, -4.011, 15.217], [-5.485, -1.004, 15.599], [-5.093, -7.214, 15.541], [-2.497, -0.796, 15.739], [-1.97, -6.95, 15.65], [-0.816, -2.594, 17.963], [-3.977, -11.753, 18.161], [-0.714, -8.728, 17.903], [-3.782, -5.584, 17.911], [-3.849, -2.589, 18.851], [-0.915, -11.768, 18.848], [-3.766, -8.661, 18.749], [-0.744, -5.618, 18.802], [-5.443, -1.03, 20.989], [-2.38, -10.197, 20.969], [-5.239, -7.109, 20.916], [-2.24, -4.1, 20.978], [-2.424, -1.067, 21.705], [-5.426, -10.126, 21.687], [-2.18, -7.171, 21.794], [-5.268, -4.068, 21.81]]}}], "notes_on_the_results": {"notes": ["in cell 1 the two interfaces together hold much more O than the semiconductor's formula gives, as the search could add and remove atoms; a real contact with less O to draw on could have another barrier", "at electron barriers under 0.31 eV the Fermi level is inside r²SCAN's own conduction band, whose electrons may hold the barrier up", "a negative interface energy may mean that the two crystals gain by reacting, or may come from where a free chemical potential was put in its range. The barrier is that of the arrangements found, and another search could give a different one", "the search could add or remove atoms at the chemical potentials given, as if from a reservoir, and the interface energy includes what that gained; had the two crystals been their only source, with pure elements left over, the same cells would give −0.53 J/m², or less if those elements reacted in turn", "the valence edge is the highest level on the k-mesh, without spin–orbit coupling, so the gap and the hole barrier may be a little over this method's converged values"]}, "run_times": ["structure search with the learned potential PET-MAD (211 atoms): 931 s on 16 vCPUs (AMD EPYC).", "r²SCAN relaxation (211 atoms): 251 s on 16 vCPUs (Intel Xeon).", "r²SCAN single point (211 atoms): 1,119 s on 16 vCPUs (Intel Xeon)."]}